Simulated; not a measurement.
{"property": "XPS core-level shifts at a defect", "host": "silicon", "formula": "Si", "space_group": "Fd-3m", "defect": "Se on a site of Si next to an interstitial O", "symbol": "Se_Si–O_i(0)", "charge": 0, "series": ["Core-level shifts of O in silicon", "Core-level shifts of Se in silicon", "Core-level shifts of the host's atoms around a guest on a site of Si next to an interstitial O in silicon"], "method": "Every value is calculated by DFT, and not measured, in the plane-wave PAW program VASP 6.6.1. The cell has 216 sites, on a lattice from r²SCAN in our DFT code, with one mean-value k-point, a cutoff of 410 eV and the PAW files O, Se_GW and Si_GW. The start is the lowest state of this charge in an earlier search of many sites, shapes and spins, in r²SCAN and HSE06. Its relaxation is in the meta-GGA r²SCAN, as a closed shell. That state's bonds, charges and core levels are used to choose at most three atoms, within 5.5 Å of the defect. On that structure, r²SCAN, the screened hybrid HSE06 and the GGA PBEsol give each one's binding energy as the difference of two total energies (ΔSCF), without and with a whole core hole. Its electron leaves the cell, the valence electrons relax, and the atoms and the other core electrons are held. The hole has no spin, and there is no spin–orbit coupling. Such an energy holds a constant of the PAW file, so only its shift is given, from a reference in the same supercell. Our own code aligns each cell with the perfect one by its far atoms' core levels, and takes out the potential of a charged defect's images, as Kumagai and Oba's point charges (Phys. Rev. B 89, 195205) in the crystal's calculated static permittivity. The warm-ups start from neutral atoms' density, which in a charged cell draws a harmless warning from VASP's mixer (BRMIX).", "definitions": "A positive shift is to a higher binding energy. It's that between two peaks of one sample, with one Fermi level, in the limit of few defects. A defect that moves the Fermi level also moves all the peaks together, which isn't counted. A charged defect's own potential is counted, with no screening by free carriers or by a nearby defect of the other sign. The initial-state part is from the Kohn–Sham core level in the ground state, and the screening part is the rest, which is negative where the electrons screen the hole better than at the reference. The final state is the one that an SCF with a closed shell reached, and there are no satellites, widths or intensities. Few atoms lie beside a dilute defect, so a shift doesn't show that its peak could be seen. A small v is a vacancy.", "lab_check": "This method missed its lab check, whose mark was a mean miss of 25%. On 36 shifts of a host's atom with one or two known bonds changed, r²SCAN's mean miss was 0.63 eV, or 56% of the measured shifts' mean size (59% in HSE06 and 52% in PBEsol). Of the 34 that were measured at 0.3 eV or more, it gave 33 the right sign and 1 almost no shift, but it gave the smaller shift of Si–H in silicon the wrong sign. All are lines of O, C, Si, Ge or As, so no metal's line was checked, and none was measured at a lone defect in a bulk crystal. They are of the same bond at a surface, at an interface or in a film, where its strain, screening and charge differ. Our shift was too large in 13 of the 14 where our defect was charged (mostly O–H), and too small in 15 of the 22 where it was neutral. On 6 shifts between two forms of a guest, mostly in heavily doped or implanted samples, r²SCAN's mean miss was 2.55 eV (89%), with every sign right. Most of that miss is from two shifts in SiO₂ between forms of opposite charge, which it made about 2.5 times too large.", "known_error": "In our tests in r²SCAN, a cell about twice as large moved 35 shifts at 16 charged defects by a mean 0.02 eV (1.5% of their mean size) and at most 0.08, and 12 shifts at 6 neutral ones by a mean 0.04 eV (6%) and at most 0.15, at a deep defect in silicon. A cutoff of 600 eV with harder PAW files for the light elements moved 20 shifts by a mean 0.01 eV (0.7%). Like atoms' core levels in the perfect cells differ by up to 0.04 eV, and mostly by under 0.01, so a shift of under 0.1 eV means little. Searching 61 defects again, with three times the random moves, found a lower state at 7 of their 183 stable charges (4%).", "notes": ["With one k-point, atoms that should be alike beside a deep defect in silicon can differ in their places and shifts, and the most shifted of them is the one given. ", "In our tests on a few gas molecules, the frozen core of this PAW file for Si made Si 2p shifts about 10% larger than all-electron ΔSCF's in PySCF with bonds to F or Cl, and about 20% with bonds to O."], "lines": [{"line": "O 1s", "atom": "O1", "which": "the defect's own O", "neighbours_in_r²SCAN": "2 Si at 1.61 to 1.63 Å", "against": "the line of O_i(0) in the same crystal", "shift_eV": {"r²SCAN": 0.35, "HSE06": 0.36, "PBEsol": 0.33}, "agreement_between_methods": "The three methods agree on the sign. They span 0.03 eV, or 9% of their mean size.", "parts_in_r²SCAN_eV": {"initial_state": 0.38, "screening": -0.03}, "alignment_and_images_included_in_r²SCAN_eV": 0.02, "reference_sites_in_r²SCAN": [{"neighbours": "2 Si at 1.61 Å"}]}, {"line": "Se 3d", "atom": "Se2", "which": "the defect's own Se", "neighbours_in_r²SCAN": "4 Si at 2.43 to 2.62 Å and 1 O at 2.91 Å", "against": "the line of Se_Si(0) in the same crystal", "note": "With the hole the far atoms feel only part of the charge that they do of a hole in the perfect crystal (74% in r²SCAN and 71% in PBEsol). So some charge may have fallen towards that hole, or another final state may lie close by, and this shift is less sure. With the hole in the reference the far atoms feel only part of the charge that they do of a hole in the perfect crystal (64% in r²SCAN, 73% in HSE06 and 61% in PBEsol). So some charge may have fallen towards that hole, or another final state may lie close by, and this shift is less sure.", "shift_eV": {"r²SCAN": -0.06, "HSE06": -0.06, "PBEsol": -0.04}, "agreement_between_methods": "The three methods agree that it's within 0.1 eV of zero. They span 0.02 eV.", "parts_in_r²SCAN_eV": {"initial_state": -0.11, "screening": 0.05}, "alignment_and_images_included_in_r²SCAN_eV": 0.02, "reference_sites_in_r²SCAN": [{"neighbours": "4 Si at 2.51 to 2.56 Å"}]}, {"line": "Si 2p", "atom": "Si3", "which": "the Si whose bonds the defect changes most, or one of several such, which is on or near a site of its own, 1.6 Å from the nearest part of the defect", "neighbours_in_r²SCAN": "1 O at 1.61 Å, 2 Si at 2.32 Å and 1 Se at 2.43 Å", "against": "the line of Si in the perfect crystal", "note": "With the hole the far atoms feel only part of the charge that they do of a hole in the perfect crystal (75% in r²SCAN and 73% in PBEsol). So some charge may have fallen towards that hole, or another final state may lie close by, and this shift is less sure.", "shift_eV": {"r²SCAN": 1.1, "HSE06": 1.06, "PBEsol": 1.04}, "agreement_between_methods": "The three methods agree on the sign. They span 0.06 eV, or 6% of their mean size.", "parts_in_r²SCAN_eV": {"initial_state": 1.14, "screening": -0.04}, "alignment_and_images_included_in_r²SCAN_eV": 0.04, "reference_sites_in_r²SCAN": [{"neighbours": "4 Si at 2.36 Å"}]}], "structure_in_r²SCAN": {"shape": "One O lies between the sites, with 2 Si at 1.61 to 1.63 Å. One Se lies on a 4-fold site of Si, with 4 Si at 2.43 to 2.62 Å and 1 O at 2.91 Å. Those two atoms are 2.91 Å apart. Of the host's other atoms, these have drawn apart: Si–Si from 2.36 to 3.16 Å.", "largest_force_eV_per_Å": 0.02, "triplet_above_the_closed_shell_at_this_structure_and_k_point_eV": 0.24, "nearest_and_most_shifted_atoms": {"columns": "atom, x, y and z (Å from the defect's middle), and initial-state shift (eV; O 1s, Se 3d and Si 2p) from its own site in the perfect crystal, or for one of the defect's own atoms from its reference", "rows": ["O1 1.020 0.182 -1.018 +0.38", "Se2 -1.020 -0.182 1.018 -0.11", "Si3 0.281 1.404 -0.283 +1.14", "Si4 2.068 -0.501 -2.069 +0.43", "Si5 -2.379 1.316 2.378 +0.51", "Si6 -2.333 -1.697 -0.673 +0.38", "Si7 0.671 -1.697 2.331 +0.38", "Si8 3.356 -1.703 -0.552 -0.14", "Si9 0.550 -1.702 -3.357 -0.14", "Si10 1.848 2.572 0.966 +0.05", "Si11 -0.967 2.571 -1.851 +0.05", "Si12 3.275 1.100 -3.277 -0.08", "Si13 -3.614 -0.234 3.612 +0.06", "Si14 1.906 -2.968 0.815 +0.10", "Si15 -0.817 -2.968 -1.908 +0.10", "Si16 -3.629 2.537 0.846 +0.09", "Si17 3.208 3.836 -0.507 +0.15", "Si18 0.505 3.836 -3.210 +0.15"]}, "references": {"O_i(0)": "One O lies between the sites, with 2 Si at 1.61 Å. Of the host's other atoms, these have drawn apart: Si–Si from 2.36 to 3.21 Å.", "Se_Si(0)": "One Se lies on a 4-fold site of Si, with 4 Si at 2.51 to 2.56 Å."}, "primitive_cell_Å": ["0.0000 2.7221 -2.7221", "-2.7221 -2.7221 0.0000", "0.0000 2.7221 2.7221"], "supercell_matrix": [[-3, -6, -3], [-3, 0, 3], [-3, 0, -3]], "nearest_image_Å": 16.3}, "run_times": ["r²SCAN relaxation in VASP, with core levels and a triplet's single point, 2 runs (216 to 217 atoms): 861 to 1,948 s each on 16 vCPUs (AMD EPYC).", "r²SCAN relaxation of the perfect cell in VASP, with core levels and Bader charges (216 atoms): 645 s on 16 vCPUs (AMD EPYC).", "r²SCAN relaxation in VASP, with core levels, a triplet's single point and Bader charges (217 atoms): 2,161 s on 16 vCPUs (AMD EPYC).", "r²SCAN single point in VASP, and its Bader charges in critic2 (216 atoms): 600 s on 16 vCPUs (AMD EPYC).", "r²SCAN single points without a core hole and with each, in VASP, from a semilocal warm-up, 4 runs (216 to 217 atoms): 970 to 3,720 s each on 16 vCPUs (AMD EPYC).", "HSE06 single point without a core hole, in VASP, from a semilocal warm-up, 4 runs (216 to 217 atoms): 1,367 to 2,101 s each on 16 vCPUs (AMD EPYC).", "HSE06 single point with a core hole, in VASP, from a semilocal warm-up, 6 runs (216 to 217 atoms): 1,290 to 2,334 s each on 16 vCPUs (AMD EPYC).", "PBEsol single points without a core hole and with each, in VASP, from a semilocal warm-up, 4 runs (216 to 217 atoms): 415 to 930 s each on 16 vCPUs (AMD EPYC).", "PBEsol single point without a core hole, in VASP, from a semilocal warm-up (216 atoms): 205 s on 16 vCPUs (AMD EPYC)."]}